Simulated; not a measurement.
{"formula": "BaPdCu5P2", "space_group": "P4/mmm", "property": "optical response and colour of a metal", "method": {"name": "r²SCAN", "program": "dft", "known_error": "In our tests on 21 metals, its reflectance near 633 nm missed the measured one by 4 percentage points in the median, but by 19 to 28 in copper, TiN and AuAl₂, and in an earlier test by 38 in VN."}, "notes": ["The spectrum is that of independent particles, without local fields or spin–orbit coupling. The free electrons' damping isn't calculated, but taken as 0.1 eV. The transitions between bands are smeared by 0.1 eV, and their lifetimes, which would smooth peaks and dips, are left out.", "A reflectance is a flat surface's at normal incidence, and the colour is that of its mirror reflection in daylight. They and ε are means over polarisations. The film is free-standing and has that mean ε, and the sunlight is AM1.5G. The sphere is far smaller than the wavelength, and a value for a range is a mean over photon energy. The dip is the lowest clear local minimum from 390 to 750 nm, and its place is only rough.", "r²SCAN puts the filled d bands of Cu too high, so any transitions from them begin too low, in a true metal by some tenths of an eV.", "The lowest plasmon is taken as the first energy at which ε₁ rises through zero with an ε₂ under 2, or under 5 if that zero is sharp. The strongest peak of energy loss can lie far higher. Over 8 eV ε₁ often grazes zero, so the plasmon can be many eV wide, and another zero could have counted. Its energy hasn't been tested against measurement."], "values": {"unscreened_plasma_energy_of_free_electrons_eV": 3.67, "least_unscreened_plasma_energy_over_polarisations_eV": 2.26, "polarisation_of_plasmon_and_onset": "across c", "lowest_plasmon_eV": 12.64, "interband_onset_eV": null, "reflectance_percent": {"450 nm": 41, "550 nm": 48, "633 nm": 49, "650 nm": 48}, "permittivity_at_633_nm": {"ε1": 1.5, "ε2": 15}, "dip_in_reflectance": {"wavelength_nm": 410, "reflectance_percent": 37}, "interband_ε2": {"0.5 eV": 17, "0.75 eV": 17, "1 eV": 16, "1.25 eV": 17, "1.5 eV": 20, "2 eV": 15, "3 eV": 8.9, "5 eV": 5.4}, "colour_CIELAB": {"L*": 75, "a*": 0, "b*": 8, "C*": 8}, "sunlight_absorbed_by_an_opaque_piece_percent": 50, "daylight_through_a_10_nm_film_percent": 33, "width_of_hyperbolic_range_eV": 0.0, "absorption_of_a_small_sphere_in_water_um2_per_um3": {"400 to 700 nm": 20, "700 to 1350 nm": 7.5}, "mean_interband_ε2_from_800_to_2500_nm": 17}, "structure": {"cell": {"a": 4.165, "c": 8.604}, "sites": [["Ba", "1a", 0, 0, 0], ["Pd", "1b", 0, 0, 0.5], ["Cu", "1d", 0.5, 0.5, 0.5], ["Cu", "4i", 0, 0.5, 0.3229], ["P", "2h", 0.5, 0.5, 0.215]], "relaxed_in": "r²SCAN", "starting_structure": "a calculated one, made by putting other elements into a structure from the Materials Project or the Crystallography Open Database and relaxing it with the learned potential PET-OMat"}, "ground_state": {"method": "r²SCAN", "program": "dft", "energy_above_hull_meV_per_atom": 37, "magnetic_order": "none"}, "notes_on_the_results": {"notes": ["The free electrons' plasma energy is 3.67 eV (4.2 across c and 2.3 along c). The plasmon is given for light polarised across c, where the crystal conducts best. That polarisation's ε₁ first rises through zero at 1.33 eV, but with an ε₂ of 13 that is too damped to count as a plasmon. The lowest zero that is sharp, or has little loss, is the plasmon at 12.64 eV.", "Up to 8 eV, the mean ε₂ of the transitions between bands has a local peak of 20 at 1.5 eV. For light polarised across c, the ε₂ of the transitions between bands is already over 1 at 0.3 eV, the lowest energy that is looked at, so no onset is given. A clear window, in which it stays under 1 just above the plasmon, is looked for only where the plasmon lies under 5 eV.", "At 633 nm, by axis, ε is 5.8 + 14i across c and −7.1 + 18i along c. Depending on the polarisation, it reflects 43% across c and 61% along c, a contrast of 18 points.", "The absorption of a small sphere of it in water has no strong, clear peak between 0.5 and 5 eV, but rises to 56 μm² per μm³ by 5 eV. The sphere's plasmon needs ε₁ near −3.5 and a small ε₂.", "From 0.46 eV to 1.33 eV, ε₁ is negative for one polarisation and positive for another, and that is the widest of several such stretches. But to count as hyperbolic it has to be larger in size than ε₂ in both, and no such range is 0.05 eV wide. Within that stretch it comes nearest at 0.58 eV, where ε is −30 + 32i across c and 11 + 11i along c."]}, "run_times": {"this_property": ["r²SCAN single point with independent-particle optics (9 atoms, 384 k-points, 192-point k-mesh for the optics, 125 bands, k·p interpolation between the k-points): 73 s on 4 vCPUs (AMD EPYC)."]}}